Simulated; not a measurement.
{"material": "amorphous Sc₀.₅Zr₀.₅O₁.₅N₀.₁₇ on GaN", "family": "amorphous insulators on GaN and silicon carbide", "design": {"channel": "GaN", "host": "Sc", "guest": "Zr", "share": 0.5, "nitrogen": 0.1}, "what": "one periodic stack of amorphous Sc₀.₅Zr₀.₅O₁.₅N₀.₁₇ and GaN(0001), with two interfaces", "formula": "Ga120Sc20Zr20H18N128O67", "method": "Quenched from the melt with the learned potential PET-MAD, and partly relaxed in r²SCAN with the channel's inner planes held. The barriers use this stack's line-up, HSE06 edges for the channel, and dielectric-dependent PBE0 edges for the vibrating glass. The channel is two mirrored halves, whose backs are capped with hydrogen and face each other across a gap.", "check_against_measurements": {"summary": "Barriers for holes were compared with 18 photoemission values from three groups, mostly of simple oxides on GaN. A change of insulator within one group's values was 0.63 eV off, against 1.03 eV for predicting no change, but among the metal oxides alone it was hardly better than predicting no change. Barriers for electrons failed the same check (1.6 eV off, no better than no change), and oxynitrides, the interface's own dipole and the other properties are unchecked.", "properties": {"barrier for holes": {"bar": "missed, with an error in a change of 0.63 eV, where 0.5 was allowed and predicting no change gives 1.03", "least_change_taken_as_resolved": "0.65 eV"}}, "failed": {"barrier for electrons": "an error in a change of 1.63 eV, against a bar of 0.50 and 1.60 for predicting no change"}}, "known_limit": "Against 12 measured cases on GaN and SiC, ten of this method's conduction edges were within about 0.8 eV, as often high as low. MgO's was about 3 eV too low, and that of an oxide of Al and Ti 1.5 eV too high. So a change in the barrier for electrons between insulators was no better than predicting none.", "caveats": ["By our own rule, a cell is partly crystallised if its cations' strongest Bragg peak is over half a perfect crystal's. Glassy ones have 0.15 to 0.4 of it, and some lie between.", "The hybrid's gaps of these glasses can miss those of real films by about 2 eV either way. Silica's is 9.9 eV against a measured 8.9 (Afanas'ev and Stesmans, 2000), and MgO's barriers on GaN are 2.3 eV for holes and 0.1 for electrons, against a measured 1.2 and 2.8 (Supardan and colleagues, 2019)."], "against_photoemission": "This very pair wasn't compared. In the check's ZrO₂ on GaN, the insulator's conduction edge over the channel's valence edge is 0.32 eV below one group's measured value, and the barrier for holes is 0.75 eV above one group's measured value. Nitrogen moves the valence edge, and this design may miss by another amount.", "quench_ps": 13.8, "partly_crystallised": false, "strongest_bragg_peak_of_the_cations": 0.399, "barriers_ev": {"electrons": 0.843, "holes": 0.809}, "r2scan_gap_at_one_k_point_ev": 2.137, "largest_force_left_ev_angstrom": 0.039, "structure_from_learned_potential": {"lattice_angstrom": [[9.567, 5.524, 0.0], [-9.567, 5.524, 0.0], [0.0, 0.0, 44.498]], "sites_fractional": [["Ga", 0.9992, 0.4959, 0.6303], ["Ga", 0.166, 0.8346, 0.6313], ["Ga", 0.9961, 0.9974, 0.6299], ["Ga", 0.1675, 0.334, 0.6283], ["Ga", 0.3335, 0.6703, 0.6331], ["Ga", 0.3278, 0.1646, 0.6316], ["Ga", 0.4977, 0.4976, 0.6316], ["Ga", 0.6616, 0.8296, 0.6304], ["Ga", 0.4977, 0.9986, 0.6295], ["Ga", 0.6632, 0.3304, 0.6294], ["Ga", 0.8315, 0.6609, 0.6304], ["Ga", 0.8315, 0.1659, 0.6269], ["N", 0.1657, 0.6667, 0.6173], ["N", 0.3306, 0.0, 0.6166], ["N", 0.1625, 0.1638, 0.6156], ["N", 0.3349, 0.5044, 0.6167], ["N", 0.4984, 0.8328, 0.6159], ["N", 0.4952, 0.3303, 0.6166], ["N", 0.6655, 0.6626, 0.6166], ["N", 0.8291, 0.9958, 0.6158], ["N", 0.6626, 0.1648, 0.6148], ["N", 0.8324, 0.4962, 0.6161], ["N", 0.9975, 0.8295, 0.6163], ["N", 0.0008, 0.3336, 0.6147], ["Ga", 0.1672, 0.6668, 0.5729], ["Ga", 0.3328, 0.0002, 0.5724], ["Ga", 0.1663, 0.166, 0.5719], ["Ga", 0.3344, 0.5017, 0.5726], ["Ga", 0.4995, 0.833, 0.5723], ["Ga", 0.4989, 0.333, 0.5725], ["Ga", 0.6665, 0.666, 0.5725], ["Ga", 0.8328, 0.9988, 0.5719], ["Ga", 0.6656, 0.1665, 0.5715], ["Ga", 0.8335, 0.4997, 0.5721], ["Ga", 0.9999, 0.8326, 0.5724], ["Ga", 0.0007, 0.3341, 0.5713], ["N", 0.0, 0.5, 0.5578], ["N", 0.1667, 0.8333, 0.5578], ["N", 0.0, 0.0, 0.5578], ["N", 0.1667, 0.3333, 0.5578], ["N", 0.3333, 0.6667, 0.5578], ["N", 0.3333, 0.1667, 0.5578], ["N", 0.5, 0.5, 0.5578], ["N", 0.6667, 0.8333, 0.5578], ["N", 0.5, 0.0, 0.5578], ["N", 0.6667, 0.3333, 0.5578], ["N", 0.8333, 0.6667, 0.5578], ["N", 0.8333, 0.1667, 0.5578], ["Ga", 0.0, 0.5, 0.5138], ["Ga", 0.1667, 0.8333, 0.5138], ["Ga", 0.0, 0.0, 0.5138], ["Ga", 0.1667, 0.3333, 0.5138], ["Ga", 0.3333, 0.6667, 0.5138], ["Ga", 0.3333, 0.1667, 0.5138], ["Ga", 0.5, 0.5, 0.5138], ["Ga", 0.6667, 0.8333, 0.5138], ["Ga", 0.5, 0.0, 0.5138], ["Ga", 0.6667, 0.3333, 0.5138], ["Ga", 0.8333, 0.6667, 0.5138], ["Ga", 0.8333, 0.1667, 0.5138], ["N", 0.1667, 0.6667, 0.4994], ["N", 0.3333, 1.0, 0.4994], ["N", 0.1667, 0.1667, 0.4994], ["N", 0.3333, 0.5, 0.4994], ["N", 0.5, 0.8333, 0.4994], ["N", 0.5, 0.3333, 0.4994], ["N", 0.6667, 0.6667, 0.4994], ["N", 0.8333, 1.0, 0.4994], ["N", 0.6667, 0.1667, 0.4994], ["N", 0.8333, 0.5, 0.4994], ["N", 0.0, 0.8333, 0.4994], ["N", 1.0, 0.3333, 0.4994], ["Ga", 0.1667, 0.6667, 0.4554], ["Ga", 0.3333, 1.0, 0.4554], ["Ga", 0.1667, 0.1667, 0.4554], ["Ga", 0.3333, 0.5, 0.4554], ["Ga", 0.5, 0.8333, 0.4554], ["Ga", 0.5, 0.3333, 0.4554], ["Ga", 0.6667, 0.6667, 0.4554], ["Ga", 0.8333, 1.0, 0.4554], ["Ga", 0.6667, 0.1667, 0.4554], ["Ga", 0.8333, 0.5, 0.4554], ["Ga", 0.0, 0.8333, 0.4554], ["Ga", 1.0, 0.3333, 0.4554], ["N", 0.0, 0.5, 0.4411], ["N", 0.1667, 0.8333, 0.4411], ["N", 0.0, 0.0, 0.4411], ["N", 0.1667, 0.3333, 0.4411], ["N", 0.3333, 0.6667, 0.4411], ["N", 0.3333, 0.1667, 0.4411], ["N", 0.5, 0.5, 0.4411], ["N", 0.6667, 0.8333, 0.4411], ["N", 0.5, 0.0, 0.4411], ["N", 0.6667, 0.3333, 0.4411], ["N", 0.8333, 0.6667, 0.4411], ["N", 0.8333, 0.1667, 0.4411], ["Ga", 0.0, 0.5, 0.3971], ["Ga", 0.1667, 0.8333, 0.3971], ["Ga", 0.0, 0.0, 0.3971], ["Ga", 0.1667, 0.3333, 0.3971], ["Ga", 0.3333, 0.6667, 0.3971], ["Ga", 0.3333, 0.1667, 0.3971], ["Ga", 0.5, 0.5, 0.3971], ["Ga", 0.6667, 0.8333, 0.3971], ["Ga", 0.5, 0.0, 0.3971], ["Ga", 0.6667, 0.3333, 0.3971], ["Ga", 0.8333, 0.6667, 0.3971], ["Ga", 0.8333, 0.1667, 0.3971], ["N", 0.1667, 0.6667, 0.3827], ["N", 0.3333, 1.0, 0.3827], ["N", 0.1667, 0.1667, 0.3827], ["N", 0.3333, 0.5, 0.3827], ["N", 0.5, 0.8333, 0.3827], ["N", 0.5, 0.3333, 0.3827], ["N", 0.6667, 0.6667, 0.3827], ["N", 0.8333, 1.0, 0.3827], ["N", 0.6667, 0.1667, 0.3827], ["N", 0.8333, 0.5, 0.3827], ["N", 0.0, 0.8333, 0.3827], ["N", 1.0, 0.3333, 0.3827], ["H", 0.3333, 1.0, 0.3598], ["H", 0.1667, 0.1667, 0.3598], ["H", 0.3333, 0.5, 0.3598], ["H", 0.5, 0.8333, 0.3598], ["H", 0.6667, 0.6667, 0.3598], ["H", 0.6667, 0.1667, 0.3598], ["H", 0.8333, 0.5, 0.3598], ["H", 0.0, 0.8333, 0.3598], ["H", 1.0, 0.3333, 0.3598], ["Ga", 0.0027, 0.5038, 0.9951], ["Ga", 0.1773, 0.8396, 0.0019], ["Ga", 0.0069, 0.0005, 0.001], ["Ga", 0.1736, 0.3361, 0.9991], ["Ga", 0.3368, 0.668, 0.0002], ["Ga", 0.3408, 0.1714, 0.0019], ["Ga", 0.507, 0.5052, 0.9997], ["Ga", 0.675, 0.8339, 0.0007], ["Ga", 0.505, 0.9987, 0.0006], ["Ga", 0.6701, 0.3341, 0.0013], ["Ga", 0.8398, 0.6694, 0.001], ["Ga", 0.8385, 0.1695, 0.0001], ["N", 0.1687, 0.6669, 0.0138], ["N", 0.3434, 0.0063, 0.0154], ["N", 0.1715, 0.1691, 0.0146], ["N", 0.3366, 0.5016, 0.014], ["N", 0.5054, 0.833, 0.0146], ["N", 0.506, 0.3378, 0.015], ["N", 0.6729, 0.6682, 0.0151], ["N", 0.8401, 0.0036, 0.0142], ["N", 0.6714, 0.1666, 0.0144], ["N", 0.8385, 0.5008, 0.0141], ["N", 0.0078, 0.8362, 0.0148], ["N", 0.0058, 0.3384, 0.0123], ["Ga", 0.1661, 0.6655, 0.0578], ["Ga", 0.3349, 0.0009, 0.059], ["Ga", 0.1672, 0.1673, 0.0585], ["Ga", 0.3336, 0.5001, 0.0581], ["Ga", 0.5005, 0.8329, 0.0584], ["Ga", 0.5012, 0.3344, 0.0586], ["Ga", 0.6673, 0.6665, 0.0586], ["Ga", 0.834, 0.0005, 0.0584], ["Ga", 0.6671, 0.1664, 0.0584], ["Ga", 0.835, 0.5002, 0.0579], ["Ga", 0.0008, 0.8335, 0.0587], ["Ga", 0.0011, 0.335, 0.0572], ["N", 0.0, 0.5, 0.0728], ["N", 0.1667, 0.8333, 0.0728], ["N", 0.0, 0.0, 0.0728], ["N", 0.1667, 0.3333, 0.0728], ["N", 0.3333, 0.6667, 0.0728], ["N", 0.3333, 0.1667, 0.0728], ["N", 0.5, 0.5, 0.0728], ["N", 0.6667, 0.8333, 0.0728], ["N", 0.5, 0.0, 0.0728], ["N", 0.6667, 0.3333, 0.0728], ["N", 0.8333, 0.6667, 0.0728], ["N", 0.8333, 0.1667, 0.0728], ["Ga", 0.0, 0.5, 0.1167], ["Ga", 0.1667, 0.8333, 0.1167], ["Ga", 0.0, 0.0, 0.1167], ["Ga", 0.1667, 0.3333, 0.1167], ["Ga", 0.3333, 0.6667, 0.1167], ["Ga", 0.3333, 0.1667, 0.1167], ["Ga", 0.5, 0.5, 0.1167], ["Ga", 0.6667, 0.8333, 0.1167], ["Ga", 0.5, 0.0, 0.1167], ["Ga", 0.6667, 0.3333, 0.1167], ["Ga", 0.8333, 0.6667, 0.1167], ["Ga", 0.8333, 0.1667, 0.1167], ["N", 0.1667, 0.6667, 0.1311], ["N", 0.3333, 1.0, 0.1311], ["N", 0.1667, 0.1667, 0.1311], ["N", 0.3333, 0.5, 0.1311], ["N", 0.5, 0.8333, 0.1311], ["N", 0.5, 0.3333, 0.1311], ["N", 0.6667, 0.6667, 0.1311], ["N", 0.8333, 1.0, 0.1311], ["N", 0.6667, 0.1667, 0.1311], ["N", 0.8333, 0.5, 0.1311], ["N", 0.0, 0.8333, 0.1311], ["N", 1.0, 0.3333, 0.1311], ["Ga", 0.1667, 0.6667, 0.1751], ["Ga", 0.3333, 1.0, 0.1751], ["Ga", 0.1667, 0.1667, 0.1751], ["Ga", 0.3333, 0.5, 0.1751], ["Ga", 0.5, 0.8333, 0.1751], ["Ga", 0.5, 0.3333, 0.1751], ["Ga", 0.6667, 0.6667, 0.1751], ["Ga", 0.8333, 1.0, 0.1751], ["Ga", 0.6667, 0.1667, 0.1751], ["Ga", 0.8333, 0.5, 0.1751], ["Ga", 0.0, 0.8333, 0.1751], ["Ga", 1.0, 0.3333, 0.1751], ["N", 0.0, 0.5, 0.1895], ["N", 0.1667, 0.8333, 0.1895], ["N", 0.0, 0.0, 0.1895], ["N", 0.1667, 0.3333, 0.1895], ["N", 0.3333, 0.6667, 0.1895], ["N", 0.3333, 0.1667, 0.1895], ["N", 0.5, 0.5, 0.1895], ["N", 0.6667, 0.8333, 0.1895], ["N", 0.5, 0.0, 0.1895], ["N", 0.6667, 0.3333, 0.1895], ["N", 0.8333, 0.6667, 0.1895], ["N", 0.8333, 0.1667, 0.1895], ["Ga", 0.0, 0.5, 0.2335], ["Ga", 0.1667, 0.8333, 0.2335], ["Ga", 0.0, 0.0, 0.2335], ["Ga", 0.1667, 0.3333, 0.2335], ["Ga", 0.3333, 0.6667, 0.2335], ["Ga", 0.3333, 0.1667, 0.2335], ["Ga", 0.5, 0.5, 0.2335], ["Ga", 0.6667, 0.8333, 0.2335], ["Ga", 0.5, 0.0, 0.2335], ["Ga", 0.6667, 0.3333, 0.2335], ["Ga", 0.8333, 0.6667, 0.2335], ["Ga", 0.8333, 0.1667, 0.2335], ["N", 0.1667, 0.6667, 0.2479], ["N", 0.3333, 1.0, 0.2479], ["N", 0.1667, 0.1667, 0.2479], ["N", 0.3333, 0.5, 0.2479], ["N", 0.5, 0.8333, 0.2479], ["N", 0.5, 0.3333, 0.2479], ["N", 0.6667, 0.6667, 0.2479], ["N", 0.8333, 1.0, 0.2479], ["N", 0.6667, 0.1667, 0.2479], ["N", 0.8333, 0.5, 0.2479], ["N", 0.0, 0.8333, 0.2479], ["N", 1.0, 0.3333, 0.2479], ["H", 0.3333, 1.0, 0.2708], ["H", 0.1667, 0.1667, 0.2708], ["H", 0.3333, 0.5, 0.2708], ["H", 0.5, 0.8333, 0.2708], ["H", 0.6667, 0.6667, 0.2708], ["H", 0.6667, 0.1667, 0.2708], ["H", 0.8333, 0.5, 0.2708], ["H", 0.0, 0.8333, 0.2708], ["H", 1.0, 0.3333, 0.2708], ["Zr", 0.2863, 0.0296, 0.9281], ["Zr", 0.3926, 0.716, 0.8668], ["O", 0.6576, 0.3249, 0.6711], ["O", 0.1662, 0.8418, 0.6739], ["Zr", 0.53, 0.8232, 0.9355], ["O", 0.4877, 0.4841, 0.6736], ["O", 0.1766, 0.7117, 0.7262], ["O", 0.7989, 0.9102, 0.7308], ["Sc", 0.5953, 0.2812, 0.8764], ["Zr", 0.8669, 0.3578, 0.7517], ["Zr", 0.5957, 0.745, 0.8094], ["O", 0.3483, 0.0273, 0.7921], ["Zr", 0.6707, 0.1651, 0.6953], ["Sc", 0.0573, 0.5503, 0.8141], ["Sc", 0.2543, 0.5964, 0.7529], ["O", 0.7584, 0.7778, 0.8449], ["N", 0.5525, 0.0279, 0.7312], ["N", 0.112, 0.8511, 0.9101], ["Zr", 0.3739, 0.8707, 0.7059], ["O", 0.1924, 0.7009, 0.7841], ["O", 0.989, 0.8233, 0.7218], ["O", 0.6798, 0.8287, 0.9593], ["O", 0.6613, 0.6029, 0.7883], ["O", 0.9205, 0.9857, 0.9018], ["Sc", 0.8096, 0.7516, 0.755], ["O", 0.6667, 0.0014, 0.9075], ["O", 0.1009, 0.9707, 0.8492], ["O", 0.3569, 0.7802, 0.9058], ["O", 0.8327, 0.6448, 0.6733], ["O", 0.5263, 0.9935, 0.9585], ["O", 0.3218, 0.8601, 0.8497], ["O", 0.0783, 0.0798, 0.7928], ["Sc", 0.1569, 0.8339, 0.7611], ["O", 0.8338, 0.1868, 0.6675], ["O", 0.0937, 0.611, 0.8906], ["N", 0.649, 0.6227, 0.7252], ["O", 0.3556, 0.7034, 0.674], ["N", 0.7672, 0.3321, 0.9014], ["N", 0.0018, 0.5258, 0.9521], ["Sc", 0.4779, 0.4763, 0.7585], ["O", 0.2898, 0.3267, 0.7809], ["Zr", 0.9434, 0.8957, 0.8163], ["Sc", 0.2889, 0.4595, 0.8172], ["Sc", 0.7447, 0.9255, 0.8757], ["N", 0.2893, 0.9958, 0.7297], ["O", 0.6523, 0.4479, 0.848], ["O", 0.859, 0.4452, 0.7915], ["Zr", 0.4697, 0.9771, 0.8185], ["O", 0.7807, 0.8775, 0.788], ["O", 0.3483, 0.18, 0.9599], ["Zr", 0.669, 0.164, 0.9318], ["Zr", 0.0947, 0.1406, 0.8701], ["O", 0.8972, 0.0697, 0.8453], ["O", 0.6514, 0.802, 0.6717], ["Sc", 0.0841, 0.2444, 0.765], ["O", 0.9468, 0.3703, 0.8432], ["O", 0.0607, 0.4158, 0.7336], ["O", 0.5107, 0.3037, 0.7863], ["O", 0.2914, 0.1578, 0.6727], ["Sc", 0.9703, 0.4037, 0.8864], ["Zr", 0.004, 0.157, 0.9364], ["Sc", 0.2803, 0.1745, 0.8053], ["Zr", 0.6287, 0.5839, 0.8763], ["O", 0.9778, 0.7965, 0.7834], ["O", 0.1754, 0.3115, 0.9565], ["O", 0.2246, 0.8706, 0.9612], ["O", 0.495, 0.4975, 0.9591], ["O", 0.9801, 0.9698, 0.6712], ["O", 0.8346, 0.1828, 0.7219], ["O", 0.1341, 0.1783, 0.7229], ["Zr", 0.1712, 0.6947, 0.9343], ["O", 0.5125, 0.4013, 0.8983], ["O", 0.8726, 0.5435, 0.7278], ["O", 0.4214, 0.6077, 0.7854], ["O", 0.1693, 0.3403, 0.6697], ["N", 0.6752, 0.2996, 0.7312], ["O", 0.5637, 0.9123, 0.7894], ["Sc", 0.3715, 0.3473, 0.9352], ["O", 0.1284, 0.4294, 0.7896], ["O", 0.4773, 0.1205, 0.907], ["O", 0.6193, 0.157, 0.8358], ["O", 0.8462, 0.1703, 0.9564], ["Sc", 0.9225, 0.8251, 0.9282], ["O", 0.3409, 0.6876, 0.9583], ["Zr", 0.0154, 0.6561, 0.6967], ["O", 0.2128, 0.1559, 0.9076], ["Sc", 0.8137, 0.8151, 0.6929], ["O", 0.3424, 0.4873, 0.7272], ["O", 0.0032, 0.4906, 0.6729], ["O", 0.0414, 0.268, 0.8962], ["Sc", 0.488, 0.655, 0.6995], ["O", 0.2308, 0.5784, 0.842], ["Sc", 0.3135, 0.3329, 0.6973], ["Zr", 0.1225, 0.7891, 0.8666], ["O", 0.2444, 0.2721, 0.8413], ["O", 0.7971, 0.6482, 0.9022], ["Sc", 0.8098, 0.5007, 0.9359], ["O", 0.9901, 0.6758, 0.8363], ["O", 0.5683, 0.7276, 0.8957], ["O", 0.6794, 0.3234, 0.9596], ["O", 0.4597, 0.3231, 0.7261], ["Sc", 0.8276, 0.1933, 0.8235], ["Zr", 0.1448, 0.0154, 0.7021], ["Sc", 0.6884, 0.4497, 0.8049], ["O", 0.8524, 0.676, 0.9599], ["Sc", 0.0069, 0.3135, 0.6926], ["O", 0.5641, 0.8671, 0.8446], ["Zr", 0.6671, 0.4604, 0.7059], ["Zr", 0.718, 0.0097, 0.7537], ["N", 0.8584, 0.1832, 0.7789], ["Zr", 0.4721, 0.1581, 0.749], ["O", 0.0105, 0.9985, 0.9586], ["O", 0.5018, 0.0078, 0.6713], ["O", 0.432, 0.7533, 0.7307], ["O", 0.4758, 0.5909, 0.844]]}, "structure_after_r2scan": {"lattice_angstrom": [[9.567, 5.524, 0.0], [-9.567, 5.524, 0.0], [0.0, 0.0, 44.498]], "sites_fractional": [["Ga", 0.9979, 0.4968, 0.6306], ["Ga", 0.1647, 0.8345, 0.6317], ["Ga", 0.9951, 0.9977, 0.6299], ["Ga", 0.166, 0.3343, 0.6287], ["Ga", 0.3323, 0.6707, 0.6332], ["Ga", 0.3263, 0.1647, 0.6318], ["Ga", 0.4964, 0.4976, 0.6318], ["Ga", 0.6602, 0.8294, 0.6304], ["Ga", 0.4963, 0.9985, 0.6296], ["Ga", 0.6618, 0.3306, 0.6294], ["Ga", 0.83, 0.6611, 0.6305], ["Ga", 0.8302, 0.1661, 0.627], ["N", 0.1645, 0.6671, 0.6174], ["N", 0.3293, 0.0001, 0.6168], ["N", 0.1616, 0.1645, 0.6157], ["N", 0.3337, 0.5045, 0.6168], ["N", 0.4972, 0.8331, 0.6159], ["N", 0.4936, 0.3303, 0.6166], ["N", 0.6643, 0.6626, 0.6166], ["N", 0.828, 0.9962, 0.6158], ["N", 0.6613, 0.1649, 0.6149], ["N", 0.8313, 0.4965, 0.6161], ["N", 0.9966, 0.8297, 0.6165], ["N", 0.9996, 0.3342, 0.6149], ["Ga", 0.1671, 0.6671, 0.5731], ["Ga", 0.3325, 0.0002, 0.5726], ["Ga", 0.1662, 0.1663, 0.5721], ["Ga", 0.3342, 0.5018, 0.5728], ["Ga", 0.4995, 0.833, 0.5723], ["Ga", 0.4986, 0.333, 0.5726], ["Ga", 0.6663, 0.6658, 0.5726], ["Ga", 0.8326, 0.9988, 0.572], ["Ga", 0.6654, 0.1663, 0.5716], ["Ga", 0.8335, 0.4998, 0.5722], ["Ga", 0.9998, 0.8326, 0.5725], ["Ga", 0.0006, 0.3343, 0.5715], ["N", 0.0, 0.5, 0.5578], ["N", 0.1667, 0.8333, 0.5578], ["N", 0.0, 0.0, 0.5578], ["N", 0.1667, 0.3333, 0.5578], ["N", 0.3333, 0.6667, 0.5578], ["N", 0.3333, 0.1667, 0.5578], ["N", 0.5, 0.5, 0.5578], ["N", 0.6667, 0.8333, 0.5578], ["N", 0.5, 0.0, 0.5578], ["N", 0.6667, 0.3333, 0.5578], ["N", 0.8333, 0.6667, 0.5578], ["N", 0.8333, 0.1667, 0.5578], ["Ga", 0.0, 0.5, 0.5138], ["Ga", 0.1667, 0.8333, 0.5138], ["Ga", 0.0, 0.0, 0.5138], ["Ga", 0.1667, 0.3333, 0.5138], ["Ga", 0.3333, 0.6667, 0.5138], ["Ga", 0.3333, 0.1667, 0.5138], ["Ga", 0.5, 0.5, 0.5138], ["Ga", 0.6667, 0.8333, 0.5138], ["Ga", 0.5, 0.0, 0.5138], ["Ga", 0.6667, 0.3333, 0.5138], ["Ga", 0.8333, 0.6667, 0.5138], ["Ga", 0.8333, 0.1667, 0.5138], ["N", 0.1667, 0.6667, 0.4994], ["N", 0.3333, 1.0, 0.4994], ["N", 0.1667, 0.1667, 0.4994], ["N", 0.3333, 0.5, 0.4994], ["N", 0.5, 0.8333, 0.4994], ["N", 0.5, 0.3333, 0.4994], ["N", 0.6667, 0.6667, 0.4994], ["N", 0.8333, 1.0, 0.4994], ["N", 0.6667, 0.1667, 0.4994], ["N", 0.8333, 0.5, 0.4994], ["N", 0.0, 0.8333, 0.4994], ["N", 1.0, 0.3333, 0.4994], ["Ga", 0.1667, 0.6667, 0.4554], ["Ga", 0.3333, 1.0, 0.4554], ["Ga", 0.1667, 0.1667, 0.4554], ["Ga", 0.3333, 0.5, 0.4554], ["Ga", 0.5, 0.8333, 0.4554], ["Ga", 0.5, 0.3333, 0.4554], ["Ga", 0.6667, 0.6667, 0.4554], ["Ga", 0.8333, 1.0, 0.4554], ["Ga", 0.6667, 0.1667, 0.4554], ["Ga", 0.8333, 0.5, 0.4554], ["Ga", 0.0, 0.8333, 0.4554], ["Ga", 1.0, 0.3333, 0.4554], ["N", 0.0, 0.5, 0.4411], ["N", 0.1667, 0.8333, 0.4411], ["N", 0.0, 0.0, 0.4411], ["N", 0.1667, 0.3333, 0.4411], ["N", 0.3333, 0.6667, 0.4411], ["N", 0.3333, 0.1667, 0.4411], ["N", 0.5, 0.5, 0.4411], ["N", 0.6667, 0.8333, 0.4411], ["N", 0.5, 0.0, 0.4411], ["N", 0.6667, 0.3333, 0.4411], ["N", 0.8333, 0.6667, 0.4411], ["N", 0.8333, 0.1667, 0.4411], ["Ga", 0.0, 0.5, 0.3971], ["Ga", 0.1667, 0.8333, 0.3971], ["Ga", 0.0, 0.0, 0.3971], ["Ga", 0.1667, 0.3333, 0.3971], ["Ga", 0.3333, 0.6667, 0.3971], ["Ga", 0.3333, 0.1667, 0.3971], ["Ga", 0.5, 0.5, 0.3971], ["Ga", 0.6667, 0.8333, 0.3971], ["Ga", 0.5, 0.0, 0.3971], ["Ga", 0.6667, 0.3333, 0.3971], ["Ga", 0.8333, 0.6667, 0.3971], ["Ga", 0.8333, 0.1667, 0.3971], ["N", 0.1667, 0.6667, 0.3827], ["N", 0.3333, 1.0, 0.3827], ["N", 0.1667, 0.1667, 0.3827], ["N", 0.3333, 0.5, 0.3827], ["N", 0.5, 0.8333, 0.3827], ["N", 0.5, 0.3333, 0.3827], ["N", 0.6667, 0.6667, 0.3827], ["N", 0.8333, 1.0, 0.3827], ["N", 0.6667, 0.1667, 0.3827], ["N", 0.8333, 0.5, 0.3827], ["N", 0.0, 0.8333, 0.3827], ["N", 1.0, 0.3333, 0.3827], ["H", 0.3333, 1.0, 0.3598], ["H", 0.1667, 0.1667, 0.3598], ["H", 0.3333, 0.5, 0.3598], ["H", 0.5, 0.8333, 0.3598], ["H", 0.6667, 0.6667, 0.3598], ["H", 0.6667, 0.1667, 0.3598], ["H", 0.8333, 0.5, 0.3598], ["H", 0.0, 0.8333, 0.3598], ["H", 1.0, 0.3333, 0.3598], ["Ga", 0.0007, 0.5034, 0.9957], ["Ga", 0.1753, 0.8392, 0.0019], ["Ga", 0.0044, 0.9997, 0.0007], ["Ga", 0.171, 0.3348, 0.9991], ["Ga", 0.3343, 0.6672, 0.0004], ["Ga", 0.3387, 0.171, 0.0017], ["Ga", 0.5041, 0.504, 0.9997], ["Ga", 0.6719, 0.8325, 0.0003], ["Ga", 0.5027, 0.9976, 0.0004], ["Ga", 0.6685, 0.3336, 0.0009], ["Ga", 0.837, 0.6678, 0.0008], ["Ga", 0.8362, 0.1684, 0.9997], ["N", 0.1673, 0.6672, 0.0142], ["N", 0.3417, 0.0059, 0.0154], ["N", 0.1694, 0.1681, 0.0146], ["N", 0.3342, 0.5006, 0.0141], ["N", 0.5035, 0.8325, 0.0147], ["N", 0.5045, 0.3372, 0.0149], ["N", 0.6706, 0.6674, 0.015], ["N", 0.8376, 0.0025, 0.014], ["N", 0.6696, 0.1659, 0.0142], ["N", 0.8361, 0.5, 0.0143], ["N", 0.0054, 0.8352, 0.0147], ["N", 0.0035, 0.3369, 0.0125], ["Ga", 0.166, 0.6657, 0.0579], ["Ga", 0.3348, 0.001, 0.0589], ["Ga", 0.1668, 0.1672, 0.0584], ["Ga", 0.3333, 0.4999, 0.058], ["Ga", 0.5003, 0.833, 0.0583], ["Ga", 0.501, 0.3344, 0.0585], ["Ga", 0.6669, 0.6665, 0.0584], ["Ga", 0.8337, 0.0004, 0.0581], ["Ga", 0.6671, 0.1665, 0.0582], ["Ga", 0.8345, 0.5001, 0.0579], ["Ga", 0.0005, 0.8335, 0.0585], ["Ga", 0.0008, 0.3348, 0.0572], ["N", 0.0, 0.5, 0.0728], ["N", 0.1667, 0.8333, 0.0728], ["N", 0.0, 0.0, 0.0728], ["N", 0.1667, 0.3333, 0.0728], ["N", 0.3333, 0.6667, 0.0728], ["N", 0.3333, 0.1667, 0.0728], ["N", 0.5, 0.5, 0.0728], ["N", 0.6667, 0.8333, 0.0728], ["N", 0.5, 0.0, 0.0728], ["N", 0.6667, 0.3333, 0.0728], ["N", 0.8333, 0.6667, 0.0728], ["N", 0.8333, 0.1667, 0.0728], ["Ga", 0.0, 0.5, 0.1167], ["Ga", 0.1667, 0.8333, 0.1167], ["Ga", 0.0, 0.0, 0.1167], ["Ga", 0.1667, 0.3333, 0.1167], ["Ga", 0.3333, 0.6667, 0.1167], ["Ga", 0.3333, 0.1667, 0.1167], ["Ga", 0.5, 0.5, 0.1167], ["Ga", 0.6667, 0.8333, 0.1167], ["Ga", 0.5, 0.0, 0.1167], ["Ga", 0.6667, 0.3333, 0.1167], ["Ga", 0.8333, 0.6667, 0.1167], ["Ga", 0.8333, 0.1667, 0.1167], ["N", 0.1667, 0.6667, 0.1311], ["N", 0.3333, 1.0, 0.1311], ["N", 0.1667, 0.1667, 0.1311], ["N", 0.3333, 0.5, 0.1311], ["N", 0.5, 0.8333, 0.1311], ["N", 0.5, 0.3333, 0.1311], ["N", 0.6667, 0.6667, 0.1311], ["N", 0.8333, 1.0, 0.1311], ["N", 0.6667, 0.1667, 0.1311], ["N", 0.8333, 0.5, 0.1311], ["N", 0.0, 0.8333, 0.1311], ["N", 1.0, 0.3333, 0.1311], ["Ga", 0.1667, 0.6667, 0.1751], ["Ga", 0.3333, 1.0, 0.1751], ["Ga", 0.1667, 0.1667, 0.1751], ["Ga", 0.3333, 0.5, 0.1751], ["Ga", 0.5, 0.8333, 0.1751], ["Ga", 0.5, 0.3333, 0.1751], ["Ga", 0.6667, 0.6667, 0.1751], ["Ga", 0.8333, 1.0, 0.1751], ["Ga", 0.6667, 0.1667, 0.1751], ["Ga", 0.8333, 0.5, 0.1751], ["Ga", 0.0, 0.8333, 0.1751], ["Ga", 1.0, 0.3333, 0.1751], ["N", 0.0, 0.5, 0.1895], ["N", 0.1667, 0.8333, 0.1895], ["N", 0.0, 0.0, 0.1895], ["N", 0.1667, 0.3333, 0.1895], ["N", 0.3333, 0.6667, 0.1895], ["N", 0.3333, 0.1667, 0.1895], ["N", 0.5, 0.5, 0.1895], ["N", 0.6667, 0.8333, 0.1895], ["N", 0.5, 0.0, 0.1895], ["N", 0.6667, 0.3333, 0.1895], ["N", 0.8333, 0.6667, 0.1895], ["N", 0.8333, 0.1667, 0.1895], ["Ga", 0.0, 0.5, 0.2335], ["Ga", 0.1667, 0.8333, 0.2335], ["Ga", 0.0, 0.0, 0.2335], ["Ga", 0.1667, 0.3333, 0.2335], ["Ga", 0.3333, 0.6667, 0.2335], ["Ga", 0.3333, 0.1667, 0.2335], ["Ga", 0.5, 0.5, 0.2335], ["Ga", 0.6667, 0.8333, 0.2335], ["Ga", 0.5, 0.0, 0.2335], ["Ga", 0.6667, 0.3333, 0.2335], ["Ga", 0.8333, 0.6667, 0.2335], ["Ga", 0.8333, 0.1667, 0.2335], ["N", 0.1667, 0.6667, 0.2479], ["N", 0.3333, 1.0, 0.2479], ["N", 0.1667, 0.1667, 0.2479], ["N", 0.3333, 0.5, 0.2479], ["N", 0.5, 0.8333, 0.2479], ["N", 0.5, 0.3333, 0.2479], ["N", 0.6667, 0.6667, 0.2479], ["N", 0.8333, 1.0, 0.2479], ["N", 0.6667, 0.1667, 0.2479], ["N", 0.8333, 0.5, 0.2479], ["N", 0.0, 0.8333, 0.2479], ["N", 1.0, 0.3333, 0.2479], ["H", 0.3333, 1.0, 0.2708], ["H", 0.1667, 0.1667, 0.2708], ["H", 0.3333, 0.5, 0.2708], ["H", 0.5, 0.8333, 0.2708], ["H", 0.6667, 0.6667, 0.2708], ["H", 0.6667, 0.1667, 0.2708], ["H", 0.8333, 0.5, 0.2708], ["H", 0.0, 0.8333, 0.2708], ["H", 1.0, 0.3333, 0.2708], ["Zr", 0.2759, 0.0281, 0.9282], ["Zr", 0.3845, 0.7085, 0.8663], ["O", 0.6537, 0.3245, 0.6708], ["O", 0.1642, 0.8415, 0.6742], ["Zr", 0.5219, 0.818, 0.9352], ["O", 0.4846, 0.4832, 0.6737], ["O", 0.1733, 0.7138, 0.7274], ["O", 0.7927, 0.9088, 0.7307], ["Sc", 0.5849, 0.2759, 0.876], ["Zr", 0.8608, 0.3573, 0.7515], ["Zr", 0.5894, 0.7416, 0.8092], ["O", 0.333, 0.0177, 0.792], ["Zr", 0.6666, 0.1653, 0.6949], ["Sc", 0.0482, 0.5453, 0.8139], ["Sc", 0.2499, 0.5964, 0.753], ["O", 0.7499, 0.7738, 0.8446], ["N", 0.5471, 0.0285, 0.731], ["N", 0.1038, 0.8489, 0.9106], ["Zr", 0.3695, 0.8709, 0.7061], ["O", 0.1937, 0.7017, 0.7856], ["O", 0.9821, 0.8237, 0.7208], ["O", 0.6717, 0.8242, 0.9591], ["O", 0.6538, 0.5992, 0.7881], ["O", 0.9099, 0.9819, 0.902], ["Sc", 0.8064, 0.7504, 0.7546], ["O", 0.6556, 0.9963, 0.9072], ["O", 0.0903, 0.9655, 0.8497], ["O", 0.3436, 0.762, 0.9058], ["O", 0.8292, 0.645, 0.6733], ["O", 0.5206, 0.9899, 0.9585], ["O", 0.3098, 0.8497, 0.8499], ["O", 0.0704, 0.0811, 0.7934], ["Sc", 0.1607, 0.8386, 0.7634], ["O", 0.831, 0.1881, 0.6674], ["O", 0.071, 0.605, 0.892], ["N", 0.6429, 0.6214, 0.7254], ["O", 0.3516, 0.7026, 0.6741], ["N", 0.7588, 0.3267, 0.9008], ["N", 0.9982, 0.5259, 0.9533], ["Sc", 0.4734, 0.4776, 0.7583], ["O", 0.285, 0.3252, 0.7811], ["Zr", 0.9354, 0.8945, 0.8161], ["Sc", 0.2817, 0.4554, 0.8175], ["Sc", 0.7349, 0.9205, 0.8756], ["N", 0.2855, 0.9971, 0.7298], ["O", 0.6459, 0.4441, 0.8481], ["O", 0.8534, 0.4471, 0.7909], ["Zr", 0.4565, 0.9677, 0.8184], ["O", 0.7741, 0.874, 0.7877], ["O", 0.3443, 0.1802, 0.96], ["Zr", 0.6613, 0.1603, 0.9316], ["Zr", 0.0847, 0.1363, 0.8699], ["O", 0.8882, 0.0652, 0.8453], ["O", 0.6479, 0.801, 0.6714], ["Sc", 0.0799, 0.2427, 0.7653], ["O", 0.9325, 0.3633, 0.8418], ["O", 0.0554, 0.418, 0.7334], ["O", 0.5032, 0.2956, 0.787], ["O", 0.2885, 0.1582, 0.6729], ["Sc", 0.9615, 0.3996, 0.8846], ["Zr", 0.9996, 0.1555, 0.9359], ["Sc", 0.2738, 0.1724, 0.8052], ["Zr", 0.6229, 0.5804, 0.876], ["O", 0.9767, 0.7999, 0.7832], ["O", 0.1695, 0.3092, 0.9568], ["O", 0.2192, 0.87, 0.9613], ["O", 0.4875, 0.4952, 0.9593], ["O", 0.9778, 0.9718, 0.671], ["O", 0.8292, 0.1842, 0.722], ["O", 0.1316, 0.1785, 0.7233], ["Zr", 0.1635, 0.6929, 0.9345], ["O", 0.502, 0.398, 0.8979], ["O", 0.8671, 0.5459, 0.728], ["O", 0.4141, 0.6058, 0.7855], ["O", 0.1648, 0.3407, 0.6699], ["N", 0.6699, 0.3007, 0.7308], ["O", 0.5585, 0.9113, 0.7894], ["Sc", 0.3653, 0.346, 0.9349], ["O", 0.1233, 0.4282, 0.7894], ["O", 0.4675, 0.1176, 0.9072], ["O", 0.6029, 0.1485, 0.836], ["O", 0.8406, 0.1669, 0.9562], ["Sc", 0.912, 0.8214, 0.9282], ["O", 0.335, 0.6862, 0.959], ["Zr", 0.012, 0.6582, 0.6978], ["O", 0.1997, 0.1539, 0.9084], ["Sc", 0.8119, 0.818, 0.6927], ["O", 0.3376, 0.4877, 0.7273], ["O", 0.0002, 0.4941, 0.673], ["O", 0.0325, 0.2653, 0.8958], ["Sc", 0.484, 0.6555, 0.6995], ["O", 0.2155, 0.5642, 0.8439], ["Sc", 0.3094, 0.3329, 0.6976], ["Zr", 0.1108, 0.7839, 0.8667], ["O", 0.2371, 0.2672, 0.8414], ["O", 0.7906, 0.6443, 0.9021], ["Sc", 0.8088, 0.4989, 0.9352], ["O", 0.9825, 0.6717, 0.8358], ["O", 0.5627, 0.7246, 0.8955], ["O", 0.6772, 0.3232, 0.9593], ["O", 0.4548, 0.3245, 0.7264], ["Sc", 0.8109, 0.1832, 0.8235], ["Zr", 0.142, 0.016, 0.7023], ["Sc", 0.6814, 0.4461, 0.805], ["O", 0.8436, 0.6715, 0.9598], ["Sc", 0.0027, 0.3168, 0.6926], ["O", 0.5546, 0.8624, 0.8442], ["Zr", 0.6632, 0.462, 0.7054], ["Zr", 0.7101, 0.0067, 0.7535], ["N", 0.8474, 0.1812, 0.7791], ["Zr", 0.4677, 0.1603, 0.7489], ["O", 0.0047, 0.9963, 0.9585], ["O", 0.4981, 0.0071, 0.6713], ["O", 0.4286, 0.7536, 0.7308], ["O", 0.4674, 0.5862, 0.8438]]}, "definitions": "The barrier for holes is the channel's valence edge less the insulator's, and that for electrons is the insulator's conduction edge less the channel's. By our own rule, the glass's valence edge passes over one filled level for every 20 anions, which in oxides usually puts it 0.2 to 0.7 eV under the highest, and with nitrogen can put it further. Its conduction edge passes over up to as many empty levels that are spread over fewer than ten atoms.", "run_times": ["r²SCAN and HSE06 on the channel's crystal (4 atoms): 11 s on 16 vCPUs (Intel Xeon).", "melt, quench and vibrations of the glass with PET-MAD, 6 runs (101 atoms): 1,483 to 1,825 s each on 4 vCPUs (AMD EPYC, Intel Xeon).", "r²SCAN relaxation of the glass in the DFT code, 6 runs (101 atoms): 149 to 513 s each on 16 vCPUs (AMD EPYC, Intel Xeon).", "levels of the glass in the DFT code, once with HSE06 and twice with dielectric-dependent PBE0, 6 runs (101 atoms): 210 to 530 s each on 16 vCPUs (AMD EPYC, Intel Xeon).", "melt and quench of the insulator on the channel with PET-MAD, 10 runs (283 atoms): 1,057 to 1,893 s each on 16 vCPUs (AMD EPYC, Intel Xeon).", "r²SCAN relaxation of the stack in the DFT code, 10 runs (373 atoms): 391 to 630 s each on 16 vCPUs (AMD EPYC, Intel Xeon)."]}